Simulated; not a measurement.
{"formula": "NbPd3", "space_group": "Pmmn", "property": "orbital make-up of the electronic states", "method": {"name": "r²SCAN, with Löwdin's projections of the states", "program": "our DFT code", "known_error": "In our tests on 61 crystals, our DFT code and VASP agreed within 0.05 eV on a centre and 1 point on a share nine times in ten, but another choice of orbitals often changes a share by 10 to 60% of itself, and typically moves a centre by 0.1 eV, or by 0.3 for an early metal's d and 0.7 for a metal's p."}, "notes": ["Our DFT code projects the states on free atoms' orbitals, made orthogonal by Löwdin's method, and our own script averages over energy, so counts and shares are approximate.", "A shell's centre is the mean energy of the middle 80% of its filled states, over all its element's atoms, and its marks are the means around their 10% and 90% points. Its count includes its share of the bonds, so a formally empty shell has one too.", "Energies are from the Fermi level, and states are counted down to −12 eV, or −17 for Nb 4d. A shell may have gaps between its marks, so its centre is a mean and needn't be a level. Weight in a distant band can pull a mark far out, and the centre too.", "Densities of states are of both spins, and are converged to about 5%, except beside narrow peaks and in dips. Those at the Fermi level are averaged over about 0.1 eV, so beside a steep edge they take in its tail.", "The rest of the states lies in shells that aren't named, such as most elements' outer s, or in no orbital, as between the atoms. Most metals' empty p shells aren't projected on, so their neighbours' counts and shares take in part of that weight."], "values": {"filled_shells": {"Nb 4d": {"electrons_per_atom": 4.0, "centre_eV": -3.08, "lower_mark_eV": -5.6, "upper_mark_eV": -0.6}, "Pd 4d": {"electrons_per_atom": 9.2, "centre_eV": -3.56, "lower_mark_eV": -5.4, "upper_mark_eV": -1.6}}, "states_at_the_fermi_level_per_eV_per_atom": 0.4, "mean_states_per_eV_per_atom_in_ranges_from_the_fermi_level": {"−1.5 to 0 eV": 0.7, "−0.3 to 0 eV": 0.36, "0 to 0.3 eV": 0.55, "0 to 1.5 eV": 0.85}, "shares_at_the_fermi_level_percent": {"Nb 4d": 53, "Pd 4d": 29, "the rest": 19}, "states_at_the_fermi_level_per_eV_per_atom_of_its_element": {"Nb 4d": 0.85, "Pd 4d": 0.15}}, "structure": {"origin_choice": 2, "cell": {"a": 5.512, "b": 13.667, "c": 4.868}, "sites": [["Nb", "2a", 0.25, 0.25, 0.0126], ["Nb", "4e", 0.25, 0.5855, 0.664], ["Pd", "2b", 0.25, 0.75, 0.9767], ["Pd", "4e", 0.25, 0.0842, 0.3409], ["Pd", "4f", 0.0017, 0.25, 0.5121], ["Pd", "8g", 0.0012, 0.0827, 0.8381]], "relaxed_in": "r²SCAN", "starting_structure": "a calculated one from the Materials Project"}, "ground_state": {"method": "r²SCAN", "program": "our DFT code", "energy_above_hull_meV_per_atom": 0, "magnetic_order": "none"}, "notes_on_the_results": {"notes": ["Within 1.5 eV of the Fermi level the density of states, per eV and atom and averaged over about 0.1 eV, is highest (1.36) at +1.30 eV. Within 1.5 eV of the Fermi level it is lowest (0.35) at −0.20 eV."]}, "run_times": {"this_property": ["Our DFT code, r²SCAN single point with density of states (24 atoms, 147 k-points, 840-point k-mesh for the density of states): 1.9 min on 16 vCPUs (AMD EPYC)."]}}